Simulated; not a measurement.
{"formula": "RbLuCuS3", "space_group": "Cmcm", "property": "orbital make-up of the electronic states", "method": {"name": "r²SCAN, with Löwdin's projections of the states", "program": "our DFT code", "known_error": "In our tests on 61 crystals, our DFT code and VASP agreed within 0.05 eV on a centre and 1 point on a share nine times in ten, but another choice of orbitals often changes a share by 10 to 60% of itself, and typically moves a centre by 0.1 eV, or by 0.3 for an early metal's d and 0.7 for a metal's p."}, "notes": ["Our DFT code projects the states on free atoms' orbitals, made orthogonal by Löwdin's method, and our own script averages over energy, so counts and shares are approximate.", "A shell's centre is the mean energy of the middle 80% of its filled states, over all its element's atoms, and its marks are the means around their 10% and 90% points. Its count includes its share of the bonds, so a formally empty shell has one too.", "Energies are from the Fermi level, and states are counted down to −12 eV, or −17 for Rb 4p, Lu 5d and S 3p. A shell may have gaps between its marks, so its centre is a mean and needn't be a level. Weight in a distant band can pull a mark far out, and the centre too.", "Densities of states are of both spins, and are converged to about 5%, except beside narrow peaks and in dips. Those at the Fermi level are averaged over about 0.1 eV, so beside a steep edge they take in its tail.", "The empty d shell of Rb isn't projected on, though those of Ca, Sr and Ba are. So the other atoms' figures take in part of that weight, and can read up to about a fifth higher than they would beside one of those three.", "The rest of the states lies in shells that aren't named, such as most elements' outer s, or in no orbital, as between the atoms. Most metals' empty p shells aren't projected on, so their neighbours' counts and shares take in part of that weight.", "The d shell of Lu is wide enough to take in part of the neighbours' states, so its weight in the filled states and at the Fermi level can be too high.", "r²SCAN puts Lu's filled 4f levels too high, so their centre is too shallow.", "These states are calculated without spin–orbit coupling, which would split Lu 4f and Rb 4p.", "The remaining notes are on the crystal's structure and ground state.", "r²SCAN can give a metal moments that are too large, or that the real one lacks, and can choose the wrong order."], "values": {"filled_shells": {"Rb 4p": {"electrons_per_atom": 6.0, "centre_eV": -10.47, "lower_mark_eV": -10.7, "upper_mark_eV": -10.4}, "Lu 5d": {"electrons_per_atom": 2.0, "centre_eV": null, "lower_mark_eV": null, "upper_mark_eV": -1.0}, "Lu 4f": {"electrons_per_atom": 14.0, "centre_eV": -3.88, "lower_mark_eV": -4.0, "upper_mark_eV": -3.8}, "Cu 3d": {"electrons_per_atom": 9.5, "centre_eV": -2.49, "lower_mark_eV": -3.8, "upper_mark_eV": -0.7}, "S 3p": {"electrons_per_atom": 4.8, "centre_eV": -2.32, "lower_mark_eV": -4.2, "upper_mark_eV": -0.5}}, "states_at_the_fermi_level_per_eV_per_atom": 0.55, "mean_states_per_eV_per_atom_in_ranges_from_the_fermi_level": {"−1.5 to 0 eV": 0.86, "−0.3 to 0 eV": 0.65, "0 to 0.3 eV": 0.43, "0 to 1.5 eV": 0.11}, "shares_at_the_fermi_level_percent": {"S 3p": 63, "Cu 3d": 31, "Lu 5d": 2, "Lu 4f": 1, "the rest": 3}, "states_at_the_fermi_level_per_eV_per_atom_of_its_element": {"Lu 5d": 0.08, "Lu 4f": 0.019, "Cu 3d": 1.02, "S 3p": 0.69}}, "structure": {"cell": {"a": 3.886, "b": 14.431, "c": 10.349}, "sites": [["Rb", "4c", 0, 0.2609, 0.25], ["Lu", "4a", 0, 0, 0], ["Cu", "4c", 0, 0.543, 0.25], ["S", "4c", 0, 0.9545, 0.25], ["S", "8f", 0, 0.3801, 0.5577]], "relaxed_in": "r²SCAN", "starting_structure": "a calculated one from the Open Quantum Materials Database"}, "ground_state": {"method": "r²SCAN", "program": "our DFT code", "energy_above_hull_meV_per_atom": 39, "magnetic_order": "antiferromagnetic"}, "notes_on_the_results": {"notes": ["Part of Lu 5d lies far down, among the s bands, which pull its lower mark down to −12.2 eV, and can pull its centre too, which comes out at −4.03 eV, so neither is given as a value.", "Within 1.5 eV of the Fermi level the density of states, per eV and atom and averaged over about 0.1 eV, is highest (1.04) at −1.10 eV. Within 1.5 eV of the Fermi level it is lowest (0.000) at the upper end of that range."]}, "run_times": {"this_property": ["Our DFT code, r²SCAN single point with density of states (24 atoms, 108 k-points, 595-point k-mesh for the density of states, spin-polarised): 6.0 min on 16 vCPUs (Intel Xeon)."]}}